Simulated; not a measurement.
{"formula": "Sr2GaAlS5", "space_group": "Cmc2_1", "property": "infrared spectrum", "method": {"name": "r²SCAN, from the harmonic vibrations at Γ and the Born charges", "program": "dft", "known_error": "In our tests of r²SCAN on 200 measured infrared and Raman lines of 41 crystals, half of the frequencies were within 1.6% and nine in ten within 7%, soft ones worst, but no intensity was compared with a measurement."}, "notes": ["By symmetry, the optical modes are 9A2, seen in Raman spectra alone; and 17A1 + 8B1 + 17B2, seen in both Raman and infrared spectra.", "Only a few kinds of bond are examined in naming a mode's motion, so it may also stretch others.", "The lines are at their harmonic, transverse frequencies. Stability away from Γ wasn't calculated. Intensities are areas, averaged over directions and for a mole of the formula as it's written. A relative one has the largest as 100, and is null where symmetry forbids the line. Brackets give the direction of the field that is absorbed. Only the main shares of the kinetic energy are given.", "The remaining notes are on the crystal's structure and ground state.", "The gap in r²SCAN is typically 20 to 30% too narrow, by our tests."], "structure": {"cell": {"a": 3.729, "b": 17.856, "c": 12.011}, "sites": [["Sr", "4a", 0, 0.1155, 0], ["Sr", "4a", 0, 0.1249, 0.3768], ["Ga", "4a", 0, 0.4378, 0.232], ["Al", "4a", 0, 0.2247, 0.6558], ["S", "4a", 0, 0.045, 0.6249], ["S", "4a", 0, 0.2848, 0.0244], ["S", "4a", 0, 0.3125, 0.2875], ["S", "4a", 0, 0.3494, 0.6849], ["S", "4a", 0, 0.4955, 0.3961]], "relaxed_in": "r²SCAN", "starting_structure": "a calculated one from the Alexandria database"}, "values": {"infrared_active_lines": 42, "strongest_line_cm-1": 223, "its_intensity_km_per_mol": 751, "total_intensity_km_per_mol": 3857, "highest_polar_longitudinal_frequency_cm-1": 449, "lines": [{"frequency_cm-1": 49, "symmetry": "A2", "relative_intensity": null, "raman_active": true, "kinetic_energy": "S 76%, Ga 19%"}, {"frequency_cm-1": 60, "symmetry": "A1 (∥ c)", "relative_intensity": 3, "raman_active": true, "kinetic_energy": "Sr 46%, S 36%"}, {"frequency_cm-1": 68, "symmetry": "B2 (∥ b)", "relative_intensity": 1, "raman_active": true, "kinetic_energy": "Sr 84%"}, {"frequency_cm-1": 71, "symmetry": "A1 (∥ c)", "relative_intensity": 0, "raman_active": true, "kinetic_energy": "Sr 60%, Ga 19%, S 18%"}, {"frequency_cm-1": 71, "symmetry": "B1 (∥ a)", "relative_intensity": 8, "raman_active": true, "kinetic_energy": "S 54%, Sr 25%, Ga 21%"}, {"frequency_cm-1": 74, "symmetry": "A2", "relative_intensity": null, "raman_active": true, "kinetic_energy": "Sr 73%, S 22%"}, {"frequency_cm-1": 81, "symmetry": "A1 (∥ c)", "relative_intensity": 3, "raman_active": true, "kinetic_energy": "S 42%, Ga 38%, Sr 18%"}, {"frequency_cm-1": 87, "symmetry": "B2 (∥ b)", "relative_intensity": 14, "raman_active": true, "kinetic_energy": "S 46%, Sr 33%, Ga 18%"}, {"frequency_cm-1": 90, "symmetry": "A2", "relative_intensity": null, "raman_active": true, "kinetic_energy": "Sr 47%, Ga 24%, S 22%"}, {"frequency_cm-1": 97, "symmetry": "A1 (∥ c)", "relative_intensity": 3, "raman_active": true, "kinetic_energy": "Sr 67%, S 25%"}, {"frequency_cm-1": 99, "symmetry": "A2", "relative_intensity": null, "raman_active": true, "kinetic_energy": "S 40%, Sr 40%, Ga 15%"}, {"frequency_cm-1": 100, "symmetry": "B2 (∥ b)", "relative_intensity": 0, "raman_active": true, "kinetic_energy": "Sr 46%, Ga 33%, S 20%"}, {"frequency_cm-1": 103, "symmetry": "B1 (∥ a)", "relative_intensity": 0, "raman_active": true, "kinetic_energy": "Sr 83%"}, {"frequency_cm-1": 107, "symmetry": "B1 (∥ a)", "relative_intensity": 3, "raman_active": true, "kinetic_energy": "S 58%, Ga 34%"}, {"frequency_cm-1": 110, "symmetry": "B2 (∥ b)", "relative_intensity": 0, "raman_active": true, "kinetic_energy": "S 51%, Sr 18%, Ga 18%"}, {"frequency_cm-1": 120, "symmetry": "A2", "relative_intensity": null, "raman_active": true, "kinetic_energy": "Al 37%, S 37%, Ga 17%"}, {"frequency_cm-1": 121, "symmetry": "A1 (∥ c)", "relative_intensity": 3, "raman_active": true, "kinetic_energy": "S 46%, Sr 31%"}, {"frequency_cm-1": 124, "symmetry": "B2 (∥ b)", "relative_intensity": 0, "raman_active": true, "kinetic_energy": "Sr 65%, S 22%"}, {"frequency_cm-1": 127, "symmetry": "B1 (∥ a)", "relative_intensity": 6, "raman_active": true, "kinetic_energy": "Al 37%, S 35%, Sr 28%"}, {"frequency_cm-1": 136, "symmetry": "A1 (∥ c)", "relative_intensity": 18, "raman_active": true, "kinetic_energy": "S 52%, Sr 40%"}, {"frequency_cm-1": 147, "symmetry": "B2 (∥ b)", "relative_intensity": 0, "raman_active": true, "kinetic_energy": "S 47%, Al 27%, Sr 24%"}, {"frequency_cm-1": 157, "symmetry": "B2 (∥ b)", "relative_intensity": 8, "raman_active": true, "kinetic_energy": "S 49%, Sr 26%, Ga 21%"}, {"frequency_cm-1": 162, "symmetry": "A1 (∥ c)", "relative_intensity": 0, "raman_active": true, "kinetic_energy": "Sr 52%, S 34%"}, {"frequency_cm-1": 174, "symmetry": "A1 (∥ c)", "relative_intensity": 1, "raman_active": true, "kinetic_energy": "S 57%, Ga 21%, Sr 19%"}, {"frequency_cm-1": 177, "symmetry": "B2 (∥ b)", "relative_intensity": 14, "raman_active": true, "kinetic_energy": "S 48%, Sr 37%"}, {"frequency_cm-1": 191, "symmetry": "B1 (∥ a)", "relative_intensity": 2, "raman_active": true, "kinetic_energy": "S 91%"}, {"frequency_cm-1": 196, "symmetry": "A2", "relative_intensity": null, "raman_active": true, "kinetic_energy": "S 85%"}, {"frequency_cm-1": 208, "symmetry": "A2", "relative_intensity": null, "raman_active": true, "kinetic_energy": "S 80%"}, {"frequency_cm-1": 210, "symmetry": "B1 (∥ a)", "relative_intensity": 52, "raman_active": true, "kinetic_energy": "S 82%, Sr 15%"}, {"frequency_cm-1": 215, "symmetry": "A1 (∥ c)", "relative_intensity": 18, "raman_active": true, "kinetic_energy": "S 82%"}, {"frequency_cm-1": 223, "symmetry": "B1 (∥ a)", "relative_intensity": 100, "raman_active": true, "kinetic_energy": "S 58%, Al 40%", "motion": "stretches Al–S"}, {"frequency_cm-1": 224, "symmetry": "B2 (∥ b)", "relative_intensity": 0, "raman_active": true, "kinetic_energy": "S 82%"}, {"frequency_cm-1": 229, "symmetry": "A2", "relative_intensity": null, "raman_active": true, "kinetic_energy": "S 63%, Al 34%", "motion": "stretches Al–S"}, {"frequency_cm-1": 242, "symmetry": "A1 (∥ c)", "relative_intensity": 4, "raman_active": true, "kinetic_energy": "S 82%"}, {"frequency_cm-1": 245, "symmetry": "B2 (∥ b)", "relative_intensity": 34, "raman_active": true, "kinetic_energy": "S 87%"}, {"frequency_cm-1": 260, "symmetry": "B2 (∥ b)", "relative_intensity": 17, "raman_active": true, "kinetic_energy": "S 88%"}, {"frequency_cm-1": 275, "symmetry": "A1 (∥ c)", "relative_intensity": 5, "raman_active": true, "kinetic_energy": "S 92%"}, {"frequency_cm-1": 301, "symmetry": "A1 (∥ c)", "relative_intensity": 11, "raman_active": true, "kinetic_energy": "S 70%, Al 28%", "motion": "stretches Al–S"}, {"frequency_cm-1": 302, "symmetry": "B2 (∥ b)", "relative_intensity": 24, "raman_active": true, "kinetic_energy": "S 71%, Ga 15%", "motion": "stretches Ga–S"}, {"frequency_cm-1": 310, "symmetry": "B2 (∥ b)", "relative_intensity": 0, "raman_active": true, "kinetic_energy": "S 93%"}, {"frequency_cm-1": 318, "symmetry": "A1 (∥ c)", "relative_intensity": 6, "raman_active": true, "kinetic_energy": "S 80%"}, {"frequency_cm-1": 326, "symmetry": "A1 (∥ c)", "relative_intensity": 0, "raman_active": true, "kinetic_energy": "S 86%", "motion": "stretches Ga–S"}, {"frequency_cm-1": 327, "symmetry": "B2 (∥ b)", "relative_intensity": 0, "raman_active": true, "kinetic_energy": "S 96%"}, {"frequency_cm-1": 334, "symmetry": "B1 (∥ a)", "relative_intensity": 35, "raman_active": true, "kinetic_energy": "S 74%, Ga 26%", "motion": "stretches Ga–S"}, {"frequency_cm-1": 334, "symmetry": "A2", "relative_intensity": null, "raman_active": true, "kinetic_energy": "S 75%, Ga 25%", "motion": "stretches Ga–S"}, {"frequency_cm-1": 351, "symmetry": "A1 (∥ c)", "relative_intensity": 51, "raman_active": true, "kinetic_energy": "S 45%, Al 36%, Ga 18%", "motion": "stretches Al–S and Ga–S"}, {"frequency_cm-1": 380, "symmetry": "A1 (∥ c)", "relative_intensity": 14, "raman_active": true, "kinetic_energy": "S 70%, Ga 28%", "motion": "stretches Ga–S"}, {"frequency_cm-1": 383, "symmetry": "B2 (∥ b)", "relative_intensity": 0, "raman_active": true, "kinetic_energy": "Al 49%, S 43%", "motion": "stretches Al–S"}, {"frequency_cm-1": 403, "symmetry": "B2 (∥ b)", "relative_intensity": 21, "raman_active": true, "kinetic_energy": "S 62%, Ga 25%", "motion": "stretches Ga–S"}, {"frequency_cm-1": 418, "symmetry": "A1 (∥ c)", "relative_intensity": 4, "raman_active": true, "kinetic_energy": "Al 53%, S 45%", "motion": "stretches Al–S"}, {"frequency_cm-1": 424, "symmetry": "B2 (∥ b)", "relative_intensity": 27, "raman_active": true, "kinetic_energy": "S 47%, Al 45%", "motion": "stretches Al–S"}]}, "ground_state": {"method": "r²SCAN", "program": "dft", "energy_above_hull_meV_per_atom": 82, "magnetic_order": "none"}, "notes_on_the_results": {"notes": ["The Born charges, as means over directions and each element's atoms, are 2.57 for Sr, 2.50 for Ga, 3.01 for Al and −2.13 for S. A line's dipole needn't follow from the mean Born charges, since their principal values run from 2.28 to 3.81 for Al and from −2.67 to −1.64 for S."]}, "run_times": {"this_property": ["r²SCAN DFPT Γ-point phonons, permittivity and Born charges with their ground state (18 atoms, 81 k-points, further k-points of its own for the field's response): 2.0 min on 16 vCPUs (Intel Xeon)."]}}